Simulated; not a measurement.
{"formula": "CaPd2Al9", "space_group": "I4_1/amd", "property": "plasma frequency and Fermi velocity", "method": {"name": "r²SCAN", "program": "The DFT code and BoltzTraP2 26.3.1", "known_error": "In our tests on 28 metals, its plasma frequencies missed the measured ones by 13% in the median and were mostly too high, most of all in the magnets Fe and FeSn, at 1.7 and 2.6 times the measured."}, "notes": ["BoltzTraP2 interpolated the bands from 847 irreducible k-points. The sums over the Fermi surface are at 300 K, without spin–orbit coupling. The plasma frequency is Drude's, unscreened. All electrons are taken to have one mean free path λ, which isn't calculated. Correlations that make electrons heavier are left out."], "values": {"plasma_frequency_eV": 3.36, "rms_fermi_velocity_1e5_m_per_s": 4.42, "resistivity_times_mean_free_path_1e-16_ohm_m2": 21.5, "lowest_plasma_frequency_eV": 2.83, "highest_plasma_frequency_eV": 4.23, "resistivity_times_mean_free_path_along_best_axis_1e-16_ohm_m2": 14.9, "resistivity_times_mean_free_path_along_worst_axis_1e-16_ohm_m2": 27.7}, "structure": {"origin_choice": 2, "cell": {"a": 10.778, "c": 7.044}, "sites": [["Ca", "4a", 0, 0.75, 0.125], ["Pd", "8d", 0, 0, 0.5], ["Al", "4b", 0, 0.25, 0.375], ["Al", "32i", 0.1222, 0.049, 0.182]], "relaxed_in": "r²SCAN", "starting_structure": "a calculated one from the Alexandria database"}, "ground_state": {"method": "r²SCAN", "program": "dft", "energy_above_hull_meV_per_atom": 50, "magnetic_order": "none"}, "notes_on_the_results": {"notes": ["The plasma frequency is 2.83 eV in the ab plane and 4.23 along c, with a root mean square of 3.36. On their own k-mesh, these sums have 0.38 states per eV and atom at the Fermi level.", "The resistivity times λ is 27.7 × 10⁻¹⁶ Ω m² in the ab plane and 14.9 along c, with a harmonic mean of 21.5."]}, "run_times": {"this_property": ["r²SCAN single point with band energies, 9 runs (24 atoms, 108 k-points): from 6 s (bands at 29 k-points) to 47 s (bands at 320 k-points) on 16 vCPUs, summing to 3.2 min.", "BoltzTraP2, band interpolation and Boltzmann transport, 5 runs (24 atoms): from 3 s (12 bands, 60 irreducible k-points) to 10 s (12 bands, 847 irreducible k-points) on 4 vCPUs (AMD EPYC), summing to 26 s.", "Together these used 54 vCPU-minutes."]}}